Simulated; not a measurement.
{"property": "capture of carriers at a defect's level", "host": "β-Si₃N₄", "formula": "Si3N4", "space_group": "P6_3/m", "defect": "Fe on a site of Si", "symbol": "Fe_Si", "level": "(-1/-2)", "series": ["Capture at the levels of Fe_Si in β-Si₃N₄", "Capture at the (-1/-2) level of Fe_Si in β-Si₃N₄, alone and with a neighbouring defect", "Capture at the (-1/-2) level of defects on a site of Si in β-Si₃N₄", "Capture at the (-1/-2) level of Fe on a cation's site, in several hosts"], "method": "Every value is calculated by DFT, and not measured, in our plane-wave PAW DFT code. Each is under its method's name: the screened hybrid HSE06; DD-r²SCAN, which is r²SCAN with a share of 1/ε∞ = 0.248 of unscreened exact exchange; the middle-range hybrid HISS; or plain r²SCAN, whose gap is too narrow. The cell has 168 sites, on r²SCAN's lattice, with one mean-value k-point and smooth cutoffs centred on 480 eV (HSE06 and HISS) and 510 eV (DD-r²SCAN and r²SCAN). Each charge's start came from a search of many sites, shapes and spins in r²SCAN and HSE06. HSE06 relaxed those starts. To find two states that a downhill path joins, one charge's structure is then given the other charge and relaxed. Each method relaxed both states at those spins, and followed each along the line through the minima, with closed shells kept unpolarised. Lower electronic states were searched for at both minima's structures, and not at the other points. The points take a looser SCF tolerance than the default, which moved a test's energy by under 0.2 meV. Where the carrier leaves its orbital on the defect, the difference of the two curves is extended as a straight line. Levels have Kumagai and Oba's correction (Phys. Rev. B 89, 195205), and count from that method's own band edges. The ions beyond the cell are added, as a second vibration that a point charge displaces, to the relaxation energies, Huang–Rhys factors, light, barriers and cross-sections. Cross-sections follow Alkauskas, Yan and Van de Walle (Phys. Rev. B 90, 075202), on each method's anharmonic curves. All take HSE06's electron–phonon coupling with the bands within 26 meV of the edge, uncorrected for the cell's charge, and a point charge's Sommerfeld factor at HSE06's harmonic mean mass. That analysis is by our own code. There is no spin–orbit coupling, dispersion term, vibrational entropy or narrowing of the gap by vibrations.", "lab_check": {"result": "This kind missed most of the marks that were set before it was compared with measurements. Only its levels passed. The figures are HSE06's, mostly for Si, Ge and GaN, and no gate oxide or silicon nitride was checked.", "levels": "Passed in HSE06 and DD-r²SCAN, and missed in the other two. 55 of 57 were found, and missed by 0.13 eV on average (10% of the gap), and by up to 0.67. DD-r²SCAN's missed by 0.13, HISS's by 0.18 and r²SCAN's by 0.28. Differences within a host missed by 0.14 eV, which is 90% of their mean size, though those over 0.2 eV had the right sign in 93% of pairs. The only three in oxides (Ga₂O₃ and ZnO) were all about 0.4 eV too shallow (34 to 71% of their depth). HSE06's gaps of GaN and AlN are 8% too narrow, and the other hybrids' 5 to 16% too wide. Oxides' gaps may be further off.", "relaxation_energies": "Missed. 20 were too large by 0.17 eV on average (53% of the measured mean), as an offset and not a factor, and the other hybrids' were larger still. In GaN about 0.07 eV of that comes from how the measured ones are defined. Changes within a host were good to 28%, and those over 0.1 eV had the right sign in 96% of pairs. Ten phonon energies were 37% too low, largely as they leave out the ions beyond the cell.", "light": "Missed. All 16 energies were too low, by 0.45 eV on average (17%; DD-r²SCAN's missed by 12% and HISS's by 11%) and by up to 1.3 in ZnO, though changes over 0.2 eV within a host all had the right sign. Ten widths in GaN were within 11% on average, but their order was unreliable.", "cross_sections": "Missed badly. 30 of 44 got a value. The 16 that release under three times their relaxation energy were off by a median factor of 10, and by up to 10⁵. The other 14 were off by a median factor of about 6,000, and by up to 10¹⁰ or more, nearly all too low, as were all 7 at attractive centres.", "barriers": "Missed. The cross-sections' own had a value for only 11, which missed by 0.02 eV on average, or as much as their size. Of the 16 classical barriers on the curves, 8 were under 0.1 eV, and the rest were 0.12 to 2.3 eV. So a high barrier or a small cross-section here doesn't show that the real capture is slow."}, "known_error": "A random sample, of 69 levels of 25 defects, was repeated in HSE06 in a cell about twice as large, at one k-point. In gaps over 2 eV the levels moved by 0.3% of the gap on average, the relaxation energies by 1.5% of their mean and the barriers by 5% of theirs. In narrower gaps those were 1.3%, 7% and 27%, the last mostly in a few cases. Cross-sections typically moved under twofold, but at worst by over 10⁵ (in Ge). By the later, fuller set of those repeats, about one in nine distances between the minima, and one in seven Huang–Rhys factors, moved by 10% or more. Searching 26 crossings in all coordinates changed their barriers by about 20% of their mean, and lowered 5 by over 0.1 eV. In a small cell, VASP's HSE06 repeated 172 sums of the two relaxation energies to 0.3% of their mean in the wider gaps, and to 0.5% in the narrower. In one more it ended in another electronic state, and was 55% higher. A barrier that rests on an extended curve is rough. Searching 47 defects again, with three times the random moves, found a state that was over 0.1 eV lower at 5 of their 154 stable charges (3%), all in oxides.", "definitions": "Q is the mass-weighted distance along the straight line from the higher charge's minimum (x = 0) to the lower's (x = 1). A charge's relaxation energy is its energy at the other's structure above its own minimum. Its phonon energy is from the cell's curvature along Q about that minimum, and its Huang–Rhys factor counts the phonons in its relaxation. A barrier on the curves is the least classical energy at which the two states meet, with the carrier at its band's edge. Tunnelling or a crossing off the line can make a real activation energy far lower, and a repulsive centre's field adds to it. Marcus's is (released − λ)²/4λ, for the mean relaxation energy λ, where the two are within twofold. A capture is inverted if it releases more than the final charge's relaxation energy. Light's energies are vertical ones, between the level and that band's edge. They're given where they lie in the gap and both charges keep the carrier on the defect, and don't show that it glows. A width is at half height, for a Gaussian. It takes one vibration along the line for all those in the cell, and so is narrower than they would give wherever soft and stiff ones both take part. A cross-section is for direct capture by many phonons alone, into one final structure, and is the coefficient over √(3kT/m), with the density-of-states mass. It leaves out capture through excited or hydrogen-like states, other vibrations, Auger capture and light, so a real one can be far larger. The carrier is taken to be in its band, though many oxides trap holes by themselves. A host's atom between the sites, with an empty site beside it, has sometimes just swung aside by about 1 Å, with its bonds whole. A small v is a vacancy.", "band_gap_eV": {"HSE06": 5.77, "DD-r²SCAN": 6.95, "HISS": 6.62, "r²SCAN": 4.99}, "level_above_valence_band_eV": {"HSE06": 3.69, "DD-r²SCAN": 4.34, "HISS": 3.92, "r²SCAN": 3.34}, "distance_between_the_minima_u½Å": {"HSE06": 0.74, "DD-r²SCAN": 0.74, "HISS": 0.73, "r²SCAN": 0.75}, "longest_move_of_an_atom_Å": {"HSE06": 0.07, "DD-r²SCAN": 0.07, "HISS": 0.07, "r²SCAN": 0.07}, "part_of_each_relaxation_energy_from_ions_beyond_the_cell_eV": 0.21, "states": [{"charge": -1, "net_spin_μB": 5, "structure_in_HSE06": "One Fe lies on a 4-fold site of Si, with 4 N at 1.89 to 1.90 Å.", "relaxation_energy_eV": {"HSE06": 0.61, "DD-r²SCAN": 0.65, "HISS": 0.68, "r²SCAN": 0.56}, "phonon_energy_meV": {"HSE06": 80, "DD-r²SCAN": 84, "HISS": 87, "r²SCAN": 73}, "Huang_Rhys_factor": {"HSE06": 6.7, "DD-r²SCAN": 6.9, "HISS": 7.0, "r²SCAN": 6.5}}, {"charge": -2, "net_spin_μB": 4, "structure_in_HSE06": "One Fe lies on a 4-fold site of Si, with 4 N at 1.95 to 1.97 Å.", "relaxation_energy_eV": {"HSE06": 0.59, "DD-r²SCAN": 0.63, "HISS": 0.66, "r²SCAN": 0.54}, "phonon_energy_meV": {"HSE06": 77, "DD-r²SCAN": 80, "HISS": 83, "r²SCAN": 70}, "Huang_Rhys_factor": {"HSE06": 6.7, "DD-r²SCAN": 6.9, "HISS": 7.0, "r²SCAN": 6.4}}], "electron_capture": {"reaction": "Fe_Si(-1) + e⁻ → Fe_Si(-2)", "centre": "repulsive", "energy_released_eV": {"HSE06": 2.08, "DD-r²SCAN": 2.61, "HISS": 2.71, "r²SCAN": 1.65}, "Marcus's_barrier_eV": {"HSE06": 0.9, "DD-r²SCAN": 1.51, "HISS": 1.56, "r²SCAN": 0.54}, "emitted_light_eV": {"HSE06": 1.48, "DD-r²SCAN": 1.98, "HISS": 2.05, "r²SCAN": 1.11}, "its_width_at_0_K_eV": {"HSE06": 0.56, "DD-r²SCAN": 0.58, "HISS": 0.6, "r²SCAN": 0.52}, "absorbed_light_that_frees_the_carrier_eV": {"HSE06": 2.69, "DD-r²SCAN": 3.26, "HISS": 3.38, "r²SCAN": 2.21}, "doubts_on_the_cross_section": "In HSE06 the capture releases over three times its relaxation energy, where one vibration gives far too little, and other routes usually take over.", "direct_multiphonon_cross_section_at_300_K_cm²": {"HSE06": 1e-22, "DD-r²SCAN": "under 1e-24", "HISS": "under 1e-24", "r²SCAN": 3.8e-21}, "in_HSE06": {"coupling_eV_per_u½Å": 0.043, "coupling_taken_at": "Fe_Si(-2)", "Sommerfeld_factor_at_300_K": 0.0019, "coefficient_at_300_K_cm³_per_s": 1.4e-15, "cross_section_cm²": {"150 K": 1.2e-23, "450 K": 4.2e-22}, "its_activation_energy_near_300_K_eV": 0.08}}, "hole_capture": {"reaction": "Fe_Si(-2) + h⁺ → Fe_Si(-1)", "centre": "attractive", "energy_released_eV": {"HSE06": 3.69, "DD-r²SCAN": 4.34, "HISS": 3.92, "r²SCAN": 3.34}, "barrier_on_the_curves_eV": {"HSE06": "over 2.5", "DD-r²SCAN": "over 2.5", "HISS": "over 2.5", "r²SCAN": "over 2.5"}, "Marcus's_barrier_eV": {"HSE06": "over 2.5", "DD-r²SCAN": "over 2.5", "HISS": "over 2.5", "r²SCAN": "over 2.5"}, "emitted_light_eV": {"HSE06": 3.08, "DD-r²SCAN": 3.69, "HISS": 3.24, "r²SCAN": 2.77}, "its_width_at_0_K_eV": {"HSE06": 0.57, "DD-r²SCAN": 0.59, "HISS": 0.61, "r²SCAN": 0.54}, "absorbed_light_that_frees_the_carrier_eV": {"HSE06": 4.28, "DD-r²SCAN": 4.97, "HISS": 4.57, "r²SCAN": 3.88}, "doubts_on_the_cross_section": "In HSE06 the capture releases over three times its relaxation energy, where one vibration gives far too little, and other routes usually take over. An attractive centre often captures much faster through its hydrogen-like states.", "direct_multiphonon_cross_section_at_300_K_cm²": {"HSE06": "under 1e-24", "DD-r²SCAN": "under 1e-24", "HISS": "under 1e-24", "r²SCAN": "under 1e-24"}, "in_HSE06": {"coupling_eV_per_u½Å": 0.024, "coupling_taken_at": "Fe_Si(-1)", "Sommerfeld_factor_at_300_K": 41.0}}, "agreement_between_methods": {"the_level_lies": {"in the gap's upper half": "HSE06, DD-r²SCAN, HISS and r²SCAN"}, "the_lower_barrier_on_the_curves_is": {"the electron's": "HSE06, DD-r²SCAN, HISS and r²SCAN"}, "the_electron's_capture_is": {"inverted": "HSE06, DD-r²SCAN, HISS and r²SCAN"}, "the_hole's_capture_is": {"inverted": "HSE06, DD-r²SCAN, HISS and r²SCAN"}, "range_of_λ_among_the_hybrids_as_percent_of_its_mean": 10}, "atoms_in_HSE06": {"orbital_that_takes_the_carrier": "By Löwdin's projections at x = 0.5 and one k-point, which can make like atoms differ, it has 89% on Fe1 (mostly d), and 0% on the half of the atoms that is furthest from the defect.", "bonds_and_near_distances_that_change_most_Å_from_-1_to_-2": ["N4–Fe1 1.898 → 1.971", "N3–Fe1 1.895 → 1.950", "N1–Fe1 1.894 → 1.947", "N2–Fe1 1.894 → 1.946", "Si2–N2 1.682 → 1.648", "N1–Si1 1.682 → 1.649"], "columns": "atom | place at x = 0, in Å from the defect's middle | move to x = 1, in Å | moments at x = 0 and 1, in μB | Bader charges likewise", "nearest_atoms": ["Fe1 | 0.00 0.00 0.00 | 0.04 -0.01 0.00 | 4.01 3.48 | 1.67 1.29", "N1 | 0.84 0.53 1.61 | 0.03 0.00 0.06 | 0.15 0.07 | -2.21 -2.29", "N2 | 0.84 0.53 -1.61 | 0.03 0.00 -0.06 | 0.15 0.07 | -2.21 -2.29", "N3 | -0.29 -1.87 0.00 | 0.01 -0.06 0.00 | 0.17 0.07 | -2.19 -2.27", "N4 | -1.75 0.74 0.00 | -0.02 0.03 0.00 | 0.16 0.07 | -2.20 -2.29", "Si1 | 2.19 1.53 1.48 | -0.01 -0.01 0.00 | 0.03 0.01 | 3.19 3.19", "Si2 | 2.19 1.53 -1.49 | -0.01 -0.01 0.00 | 0.03 0.01 | 3.19 3.19"]}, "curves_in_HSE06": {"columns": "x | Q in u½Å | the cell's energy in eV above its own minimum, of Fe_Si(-1) | of Fe_Si(-2). Brackets mark a point that the curve leaves out, as one charge's electrons are changing their state there or before it, and a dash one that wasn't obtained.", "points": ["-2.43 | -1.80 | 2.606 | 4.681", "-1.80 | -1.33 | 1.405 | 3.097", "-1.19 | -0.88 | 0.605 | 1.884", "-0.58 | -0.43 | 0.143 | 0.979", "0.00 | 0.00 | 0.000 | 0.388", "0.25 | 0.18 | 0.026 | 0.218", "0.50 | 0.37 | 0.103 | 0.096", "0.75 | 0.55 | 0.230 | 0.024", "1.00 | 0.74 | 0.407 | 0.000", "2.26 | 1.67 | 2.011 | 0.596", "2.94 | 2.17 | 3.337 | 1.395", "3.66 | 2.71 | 5.074 | 2.593"]}, "host_crystal": {"primitive_cell_Å": ["0.0000 0.0000 -2.9061", "3.8027 -6.5865 0.0000", "-7.6055 0.0000 0.0000"], "supercell_matrix": [[0, 2, 1], [0, 1, -1], [-4, -1, 0]], "nearest_image_Å": 13.2, "means_over_directions_in_r²SCAN": {"optical_permittivity": 4.02, "static_permittivity": 7.75, "mean_longitudinal_optical_phonon_meV": 130}, "masses_of_one_band_and_valley_in_HSE06": {"electron": {"density_of_states": 0.71, "harmonic_mean": 0.47}, "hole": {"density_of_states": 1.0, "harmonic_mean": 0.96}}}, "run_times": ["HSE06 relaxation and search for lower electronic states in our DFT code, 3 runs (168 atoms): 20 to 33 s each on one H200.", "HSE06 in our DFT code: both charges' relaxations, the points of both curves, and the searches for lower electronic states (168 atoms): 220 s on one H200.", "HSE06 relaxation of the perfect supercell, and band edges in the primitive cell, in our DFT code (168 atoms): 27 s on one H200.", "HSE06 electron–phonon couplings with the band edges in our DFT code (168 atoms): 121 s on one H200.", "DD-r²SCAN in our DFT code: both charges' relaxations, the points of both curves, and the searches for lower electronic states (168 atoms): 277 s on one H200.", "DD-r²SCAN relaxation of the perfect supercell, and band edges in the primitive cell, in our DFT code (168 atoms): 17 s on one H200.", "HISS in our DFT code: both charges' relaxations, the points of both curves, and the searches for lower electronic states (168 atoms): 294 s on one H200.", "HISS relaxation of the perfect supercell, and band edges in the primitive cell, in our DFT code (168 atoms): 37 s on one H200.", "r²SCAN in our DFT code: both charges' relaxations, the points of both curves, and the searches for lower electronic states (168 atoms): 540 s on 32 vCPUs (AMD EPYC).", "r²SCAN relaxation of the perfect supercell, and band edges in the primitive cell, in our DFT code (168 atoms): 12 s on 32 vCPUs (AMD EPYC)."]}